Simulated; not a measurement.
{"formula": "PdGa", "space_group": "P2_13", "property": "relaxed structure and ground state", "method": {"name": "PBE", "program": "VASP 6.6.1", "in_general": "The crystal is relaxed with density functional theory in VASP, a plane-wave PAW code, using PBE, a GGA functional, with spin. DFT starts from a learned potential's guess (PET-MAD or PET-OMat) where that lies near the starting structure, and from the starting structure too where the guess goes far. A few collinear magnetic orders are tried wherever a moment survives, and the relaxation keeps the starting symmetry unless such an order lowers it. All this is at 0 K, for perfectly ordered crystals, without zero-point energy, spin–orbit coupling, a Hubbard U or long-range dispersion forces. VASP gives the energies, forces and stresses, and our own optimiser moves the atoms and the cell, with the stress corrected for the finite cutoff."}, "structure": {"cell": {"a": 4.962}, "sites": [["Pd", "4a", 0.3588, 0.3588, 0.3588], ["Ga", "4a", 0.6572, 0.6572, 0.6572]], "relaxed_in": "PBE", "starting_structure": "a measured one from the Crystallography Open Database", "before_relaxation": {"space_group": "P2_13", "cell": {"a": 4.897}, "sites": [["Pd", "4a", 0.3576, 0.3576, 0.3576], ["Ga", "4a", 0.657, 0.657, 0.657]]}}, "values": {"volume_Å3_per_atom": 15.27, "density_g_per_cm3": 9.58, "formation_energy_eV_per_atom": -0.647, "band_gap_eV": 0.0, "magnetic_order": "none"}, "measured": ["Measured at 295 K: a = 4.897 Å (Armbrüster et al., Zeitschrift für Kristallographie - New Crystal Structures 225, 617, 2010; COD 8103055). The relaxed volume is 4.0% larger. In the measured cell, the relaxed fractional coordinates put every atom within 0.01 Å of its measured place."], "notes_on_the_results": {"notes": ["Relaxed PdGa: space group P2_13, 8 atoms in the primitive cell, 15.27 Å³ per atom, 9.58 g/cm³", "Neighbours: Pd has 7 Ga (1 at 2.56, 3 at 2.60 and 3 at 2.75 Å) and 6 Pd at 3.05 Å. Ga has 7 Pd (1 at 2.56, 3 at 2.60 and 3 at 2.75 Å) and 6 Ga at 3.07 Å.", "Formation energy: −0.647 eV per atom, from fcc Pd (space group Fm-3m, ferromagnetic in PBE, unlike the real metal) and α-Ga (space group Cmce).", "Magnetism: no moments. No lower state came from starting with parallel spins.", "Band gap (PBE): none, so it is a metal. The density of states at the Fermi level, averaged over about 0.1 eV, is 0.32 per eV per atom."]}, "run_times": {"this_calculation": ["VASP, PBE single point, 4 runs (8 atoms): from 20 s (54 k-points, spin-polarised, light settings) to 66 s (432 k-points) on 16 vCPUs (AMD EPYC), summing to 2.3 min.", "The learned potential PET-OMat, finite-difference Hessian to precondition DFT's relaxation (8 atoms): 11 s on 4 vCPUs (AMD EPYC).", "VASP, PBE relaxation (8 atoms, 250 k-points, 3 steps): 73 s on 16 vCPUs (AMD EPYC).", "VASP, PBE single point with band energies (8 atoms, 432 k-points, bands at 60 k-points): 56 s on 16 vCPUs (AMD EPYC).", "Together these used 72 vCPU-minutes."]}}